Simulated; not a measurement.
{"formula": "Rb3CePr2Se6", "space_group": "C2/m", "property": "magnetic ground state among collinear orders", "method": {"name": "r²SCAN+rVV10", "program": "our DFT code", "known_error": "On compounds of Ce, Yb and the actinides in our tests, it told rightly whether a magnet has a net moment or is an antiferromagnet in 29 of 41, and gave moments to 30 of 43 that have no magnetic order. Its competing phases and elements may have used any of our builds. Put on one zero, their energies agreed within 0.13 meV per atom in nine of ten, but about one magnetic run in fifty ended in another state."}, "notes": ["The moments are spins alone, and a site's is that within a sphere whose radius is about 0.4 of its atom's shortest bond.", "Pr is calculated as trivalent, with its 4f electrons held in the core, so their moment and levels are left out. Its PAW file is pslibrary's, regenerated with an added f projector that was set by agreement with VASP.", "r²SCAN leaves the 4f electron of trivalent Ce at the Fermi level, which can make an insulator a metal. A partly filled 4f shell has several states in r²SCAN, and a calculation can end in one that is up to 0.1 eV per atom above the lowest.", "The moment on Ce is the spin alone, without the orbital moment, which opposes the spin and is usually larger."], "caution": "Some of these results are doubtful; see the notes after them.", "values": {"magnetic_order_without_the_4f_moments_of_Pr": "ferromagnetic", "kind_of_order_is_decided_in_this_method": false, "net_moment_without_the_4f_moments_of_Pr_μB_per_formula_unit": 1.0, "magnetisation_without_the_4f_moments_of_Pr_T": 0.03, "site_moments_without_the_4f_moments_of_Pr_μB": {"Ce": 1.01}, "list_of_orders": [{"order": "spins opposed in none of the Ce–Ce pairs at 7.58 Å and all at 8.30 Å", "energy_meV_per_magnetic_atom": 0.0}, {"order": "parallel spins", "energy_meV_per_magnetic_atom": 0}, {"order": "spins opposed in 2/3 of the Ce–Ce pairs at 7.58 Å and none at 8.30 Å", "energy_meV_per_magnetic_atom": 0.2}, {"order": "spins opposed in 2/3 of the Ce–Ce pairs at 7.58 Å and all at 8.30 Å", "energy_meV_per_magnetic_atom": 0.2}]}, "structure": {"cell": {"a": 7.585, "b": 13.137, "c": 8.297, "beta": 107.74}, "sites": [["Rb", "2a", 0, 0, 0], ["Rb", "4g", 0, 0.3331, 0], ["Ce", "2d", 0, 0.5, 0.5], ["Pr", "4h", 0, 0.1666, 0.5], ["Se", "4i", 0.2353, 0, 0.7044], ["Se", "8j", 0.2346, 0.3336, 0.7044]], "relaxed_in": "r²SCAN+rVV10", "starting_structure": "a calculated one from the Alexandria database"}, "ground_state": {"method": "r²SCAN+rVV10", "program": "our DFT code", "energy_above_hull_meV_per_atom": 0}, "notes_on_the_results": {"notes": ["By their coarse meshes of k-points, the list's energies can be several meV off.", "The magnetic order is undecided, since the lowest states are too close to rank with confidence. One of them has opposed spins and no net moment, and the values are for another. The spins lie 7.6 Å or more apart and hardly couple, so they would be paramagnetic at all but the lowest temperatures.", "This is the lowest state found from seven collinear starts. The list's distances and energies, per Ce, are from rougher runs with fewer k-points, on the structure relaxed from parallel spins. With the full k-points, and relaxed only where that promised a gain, the best other state lies within 0.1 meV per Ce of it. The list leaves out the state without moments, which lies at +678.", "Beside the open 4f shell of trivalent Ce, the gap in r²SCAN+rVV10 usually opens at the 4f levels, and one of this size was typically a third of HSE06's in our tests."]}}